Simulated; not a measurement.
{"formula": "FeNi", "space_group": "I4_1/amd", "property": "plasma frequency and Fermi velocity", "method": {"name": "r²SCAN", "program": "The DFT code and BoltzTraP2 26.3.1", "known_error": "In our tests on 28 metals, its plasma frequencies missed the measured ones by 13% in the median and were mostly too high, most of all in the magnets Fe and FeSn, at 1.7 and 2.6 times the measured."}, "notes": ["BoltzTraP2 interpolated the bands from 380 irreducible k-points. The sums over the Fermi surface are at 300 K, without spin–orbit coupling. The plasma frequency is Drude's, unscreened. All electrons are taken to have one mean free path λ, which isn't calculated. Correlations that make electrons heavier are left out.", "These are the figures of the magnetic order that is given, and can change much with that order.", "The remaining notes are on the crystal's structure and ground state.", "r²SCAN puts the magnetic metals Cr, Fe and Co too low in energy beside many of their compounds, so one that has been made can seem unstable, most of all where that element is among its competing phases.", "r²SCAN can give a metal moments that are too large, or that the real one lacks, and can choose the wrong order."], "caution": "The crystal's structure or ground state is in some doubt; see the notes after the results.", "values": {"plasma_frequency_eV": 6.84, "rms_fermi_velocity_1e5_m_per_s": 4.75, "resistivity_times_mean_free_path_1e-16_ohm_m2": 8.14, "lowest_plasma_frequency_eV": 6.82, "highest_plasma_frequency_eV": 6.89, "resistivity_times_mean_free_path_along_best_axis_1e-16_ohm_m2": 7.51, "resistivity_times_mean_free_path_along_worst_axis_1e-16_ohm_m2": 8.49, "spin_polarisation_of_current_percent": 73}, "structure": {"origin_choice": 2, "cell": {"a": 3.508, "c": 7.328}, "sites": [["Fe", "4a", 0, 0.75, 0.125], ["Ni", "4b", 0, 0.25, 0.375]], "relaxed_in": "r²SCAN", "starting_structure": "a calculated one from the Alexandria database"}, "ground_state": {"method": "r²SCAN", "program": "dft", "energy_above_hull_meV_per_atom": 47, "magnetic_order": "ferromagnetic"}, "notes_on_the_results": {"notes": ["The plasma frequency is 6.82 eV in the ab plane and 6.89 along c, with a root mean square of 6.84.", "The resistivity times λ is 8.49 × 10⁻¹⁶ Ω m² in the ab plane and 7.51 along c, with a harmonic mean of 8.14.", "The mean plasma frequency is 6.36 eV for the majority spin and 2.53 eV for the minority spin, which add in squares. In these sums the two spins have 0.13 and 0.77 states per eV and atom, with root-mean-square velocities of 11.6 and 1.90 × 10⁵ m/s. With one relaxation time, the current's spin polarisation is 73%, in favour of the majority spin.", "The remaining notes are on the crystal's structure and ground state.", "The crystal lies 47 meV per atom above another structure of this formula, a measured one (COD 9010017) in space group P4/mmm."]}, "run_times": {"this_property": ["r²SCAN single point with band energies, 3 runs (4 atoms, 4,800 k-points, spin-polarised): from 5 s (bands at 153 k-points) to 11 s (bands at 380 k-points) on 16 vCPUs (AMD EPYC), summing to 22 s.", "BoltzTraP2, band interpolation and Boltzmann transport, 2 runs (4 atoms, 10 bands): 18 s (153 irreducible k-points) and 21 s (380 irreducible k-points) on 4 vCPUs (AMD EPYC).", "Together these used 8.5 vCPU-minutes."]}}